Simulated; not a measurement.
{"material": "amorphous Sn₆₅Ge₂₈In₇ oxide", "family": "amorphous oxide semiconductors", "design": {"base": "Sn", "second": "In", "second_percent": 7, "third": "Ge", "third_percent": 28, "fourth": null, "fourth_percent": 0}, "nominal_atomic_percent": {"Ge": 9.44, "In": 2.36, "O": 66.27, "Sn": 21.92}, "method": "One cell of this glass, which learned potentials quenched from the melt and DFT then relaxed. One cell's values scatter about the glass's. Springs kept the hot anions from pairing. So fast a quench leaves more disorder than a real glass has, and the composition may really crystallise or unmix. VASP then calculated the cells in r²SCAN+rVV10 at one k-point, without spin. A cell counts as relaxed if no force is over 0.15 eV/Å. A learned potential proposes how the ions follow a strain or a field, and directions in which it slides are pinned. That can leave one cell's modulus a fifth too high. The moduli are Voigt's averages, an upper bound. Neighbours are counted within 1.32 times the cation's usual distance to its three nearest anions, and their means are over the cations. The mean bond length averages each kind of bond's median. The formation energy is from the elements' crystals and molecules, whose runs had their own cutoff and k-meshes, with no correction. The electrons' responses are plain r²SCAN's. ε∞ is from our DFT code, by perturbation theory on a 3×3×3 mesh, with the cells as VASP had relaxed them. The ions' part of κ is VASP's, with Born charges from a finite field at one k-point. The spectrum is VASP's, of independent electrons on a 3×3×3 mesh, with the empty bands raised by HSE06's shift. Tauc's line is fitted where α is 30,000 to 200,000 per cm, and no gap is given where it ends well below the cells' lowest transitions. The index is at 633 nm, from our DFT code's ε∞, with that spectrum's dispersion.", "check_against_measurements": {"summary": "Against measurements on dense films and bulk glasses of oxides and oxynitrides, this method's mean error, and its root-mean-square error in a change, were: density 1% low and 5% (45 cases); Young's modulus 18% low and 21% (29 cases); index 1% high and 3% (34 cases); dielectric constant κ 3% low and 37% (76 cases); Tauc gap 13% low and 23% (31 cases, and 1 with no value). Over amorphous materials of all sorts, they were 1% high and 2% for 50 bond lengths, and 1% high and 13% for 53 coordination numbers. No formation energy or thermal conductivity was compared. Those cases had ε∞ from VASP's finite field at one k-point, so the index and κ with our DFT code's ε∞ haven't been compared with measurements.", "properties": {"density": {"bar": "met", "least_change_taken_as_resolved": "12%"}, "Young's modulus": {"bar": "missed, with an error in a change of 21% (23% among films), against a bar of 11% and 64% for predicting no change", "least_change_taken_as_resolved": "26%"}, "refractive index": {"bar": "missed, with an error in a change of 4.1% among films, against a bar of 3.5% and 19% for predicting no change", "least_change_taken_as_resolved": "7%"}, "dielectric constant κ": {"bar": "missed, with an error in a change of 37% (45% among films), against a bar of 15% and 90% for predicting no change", "least_change_taken_as_resolved": "57%"}, "mean bond length": {"bar": "missed, with an error in a change of 2.7% among films, against a bar of 2% and 22% for predicting no change", "least_change_taken_as_resolved": "4%"}, "mean coordination number": {"bar": "missed, with an error in a change of 13% (15% among films), against a bar of 10% and 69% for predicting no change", "least_change_taken_as_resolved": "17%"}}}, "atoms_in_the_cell": {"Ge": 9, "In": 2, "O": 65, "Sn": 22}, "density_g_per_cm3": 6.082, "youngs_modulus_gpa": 97.065, "mean_coordination": 5.485, "mean_bond_length_angstrom": 2.01, "formation_energy_ev_per_atom": -1.712, "static_dielectric_constant": 14.646, "refractive_index": 2.069, "tauc_gap_ev": 2.422, "bulk_modulus_gpa": 83.037, "shear_modulus_gpa": 37.185, "electronic_dielectric_constant": 4.085, "hse06_gap_between_levels_at_gamma_ev": 2.309, "failures": [], "structure_from_the_learned_potential": {"cubic_cell_side_angstrom": 10.783, "positions_angstrom": {"Ge": [[2.457, 3.576, 6.676], [0.57, 6.041, 10.001], [7.848, 3.023, 4.593], [1.919, 10.039, 4.147], [10.287, 4.422, 5.763], [4.09, 10.728, 8.981], [8.851, 6.188, 7.708], [4.519, 3.435, 4.236], [5.277, 7.017, 4.187]], "In": [[0.89, 7.716, 1.985], [5.608, 2.04, 6.831]], "O": [[10.033, 0.535, 7.298], [5.58, 8.215, 0.078], [0.898, 5.759, 2.797], [1.101, 10.684, 5.528], [10.169, 3.421, 1.6], [3.843, 2.75, 5.912], [8.668, 0.254, 9.497], [2.16, 0.221, 8.392], [4.615, 0.212, 7.304], [6.028, 0.557, 5.228], [10.552, 1.933, 3.833], [9.348, 0.93, 1.537], [6.832, 10.036, 2.611], [10.405, 6.08, 8.561], [0.749, 0.687, 0.222], [5.531, 8.149, 7.66], [9.185, 4.438, 7.092], [5.022, 3.684, 0.473], [2.75, 5.316, 6.417], [2.8, 3.93, 3.996], [7.218, 2.478, 8.016], [2.6, 8.117, 6.821], [4.275, 6.375, 9.017], [8.706, 2.102, 5.802], [1.774, 0.213, 2.714], [5.804, 8.679, 4.688], [3.599, 9.966, 4.534], [1.126, 8.35, 4.085], [4.589, 1.973, 3.19], [3.735, 1.391, 9.973], [0.827, 3.282, 6.057], [7.504, 2.185, 3.164], [3.959, 5.926, 0.763], [8.368, 3.196, 10.17], [9.282, 9.614, 4.491], [10.668, 9.263, 9.453], [7.75, 10.088, 6.88], [10.688, 8.65, 7.003], [6.25, 7.058, 2.707], [2.568, 3.245, 8.387], [2.616, 8.542, 1.476], [5.791, 10.477, 9.477], [9.316, 7.147, 3.278], [8.115, 9.184, 0.605], [0.016, 2.7, 9.007], [3.529, 7.092, 3.895], [9.154, 4.356, 4.339], [6.209, 3.374, 5.254], [8.728, 6.992, 6.157], [2.345, 2.509, 0.987], [8.313, 7.797, 8.761], [5.331, 6.165, 5.727], [10.377, 6.41, 0.662], [1.681, 4.732, 10.305], [5.213, 4.807, 3.362], [6.64, 5.695, 10.538], [7.8, 4.608, 1.874], [7.192, 5.644, 8.141], [4.987, 3.788, 8.564], [4.566, 10.661, 1.577], [3.392, 9.136, 9.342], [0.378, 5.951, 5.39], [6.476, 1.507, 0.761], [10.333, 9.258, 1.847], [1.73, 7.362, 9.719]], "Sn": [[6.36, 10.221, 0.558], [9.102, 1.972, 8.422], [0.628, 1.731, 2.049], [8.495, 8.933, 2.672], [8.202, 2.556, 1.338], [9.718, 5.245, 2.335], [4.036, 6.831, 7.064], [5.943, 9.677, 6.414], [4.32, 1.873, 1.132], [3.564, 7.755, 0.015], [6.778, 4.006, 9.323], [9.167, 9.55, 8.068], [3.638, 4.578, 9.915], [2.182, 5.755, 4.336], [5.845, 5.411, 1.587], [1.661, 1.81, 9.624], [10.076, 0.67, 5.259], [6.436, 7.293, 9.28], [10.226, 7.867, 5.177], [1.556, 9.013, 8.264], [5.147, 10.687, 3.567], [9.876, 10.318, 0.203]]}}, "structure_relaxed_by_dft": {"cubic_cell_side_angstrom": 10.738, "positions_angstrom": {"Ge": [[2.438, 3.601, 6.654], [0.536, 5.999, 9.951], [7.809, 2.989, 4.564], [1.972, 9.924, 4.154], [10.244, 4.368, 5.734], [4.052, 10.689, 8.913], [8.782, 6.131, 7.66], [4.535, 3.535, 4.237], [5.376, 6.936, 4.193]], "In": [[0.819, 7.7, 1.935], [5.552, 2.055, 6.808]], "O": [[10.014, 0.526, 7.282], [5.532, 8.198, 0.102], [0.925, 5.737, 2.739], [1.078, 10.525, 5.512], [10.155, 3.376, 1.603], [3.812, 2.779, 5.869], [8.623, 0.259, 9.49], [2.126, 0.226, 8.346], [4.569, 0.215, 7.234], [6.034, 0.597, 5.196], [10.532, 1.877, 3.842], [9.298, 0.924, 1.543], [6.799, 10.058, 2.588], [10.354, 6.014, 8.493], [0.748, 0.626, 0.242], [5.503, 8.136, 7.626], [9.127, 4.36, 7.063], [5.03, 3.705, 0.458], [2.699, 5.35, 6.423], [2.856, 4.082, 3.962], [7.163, 2.443, 7.995], [2.609, 8.129, 6.773], [4.249, 6.361, 8.999], [8.651, 2.037, 5.763], [1.786, 0.165, 2.734], [5.951, 8.581, 4.695], [3.67, 9.916, 4.523], [1.186, 8.199, 4.093], [4.57, 2.068, 3.164], [3.724, 1.407, 9.91], [0.831, 3.235, 6.019], [7.422, 2.189, 3.118], [3.976, 5.925, 0.8], [8.339, 3.221, 10.114], [9.192, 9.504, 4.464], [10.612, 9.199, 9.45], [7.72, 10.074, 6.869], [10.617, 8.563, 6.994], [6.431, 7.098, 2.7], [2.52, 3.265, 8.37], [2.563, 8.529, 1.476], [5.761, 10.43, 9.396], [9.277, 7.037, 3.283], [8.023, 9.077, 0.584], [10.734, 2.683, 9.035], [3.639, 7.127, 3.865], [9.122, 4.3, 4.305], [6.188, 3.394, 5.237], [8.653, 6.912, 6.098], [2.325, 2.491, 0.989], [8.274, 7.75, 8.707], [5.312, 6.065, 5.742], [10.263, 6.37, 0.635], [1.667, 4.722, 10.332], [5.313, 4.924, 3.374], [6.661, 5.71, 10.479], [7.792, 4.59, 1.844], [7.118, 5.61, 8.083], [4.939, 3.792, 8.509], [4.523, 10.662, 1.553], [3.359, 9.103, 9.31], [0.361, 5.908, 5.358], [6.446, 1.527, 0.706], [10.165, 9.176, 1.913], [1.712, 7.312, 9.659]], "Sn": [[6.326, 10.205, 0.526], [9.057, 1.968, 8.38], [0.627, 1.675, 2.054], [8.272, 8.713, 2.681], [8.176, 2.552, 1.309], [9.709, 5.192, 2.323], [4.021, 6.813, 7.04], [5.926, 9.652, 6.362], [4.304, 1.907, 1.103], [3.526, 7.73, 0.026], [6.727, 3.991, 9.279], [9.122, 9.51, 8.062], [3.607, 4.572, 9.883], [2.176, 5.898, 4.304], [5.89, 5.458, 1.559], [1.644, 1.79, 9.607], [10.011, 0.591, 5.232], [6.4, 7.297, 9.245], [10.162, 7.806, 5.157], [1.528, 8.973, 8.227], [5.142, 0.024, 3.524], [9.799, 10.232, 0.251]]}}, "run_times": ["r²SCAN response to a field in our DFT code, 4 runs (98 to 103 atoms): 29 to 34 s each on one H100."]}